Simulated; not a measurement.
{"formula": "PdRh2Te6", "space_group": "C2/m", "property": "orbital make-up of the electronic states", "method": {"name": "r²SCAN+rVV10, with Löwdin's projections of the states", "program": "our DFT code", "known_error": "In our tests on 61 crystals, our DFT code and VASP agreed within 0.05 eV on a centre and 1 point on a share nine times in ten, but another choice of orbitals often changes a share by 10 to 60% of itself, and typically moves a centre by 0.1 eV, or by 0.3 for an early metal's d and 0.7 for a metal's p."}, "notes": ["Our DFT code projects the states on free atoms' orbitals, made orthogonal by Löwdin's method, and our own script averages over energy, so counts and shares are approximate.", "A shell's centre is the mean energy of the middle 80% of its filled states, over all its element's atoms, and its marks are the means around their 10% and 90% points. Its count includes its share of the bonds, so a formally empty shell has one too.", "Energies are from the Fermi level, and states are counted down to −12 eV, or −17 for Te 5s and Te 5p. A shell may have gaps between its marks, so its centre is a mean and needn't be a level. Weight in a distant band can pull a mark far out, and the centre too.", "Densities of states are of both spins, and are converged to about 5%, except beside narrow peaks and in dips. Those at the Fermi level are averaged over about 0.1 eV, so beside a steep edge they take in its tail.", "The rest of the states lies in shells that aren't named, such as most elements' outer s, or in no orbital, as between the atoms. Most metals' empty p shells aren't projected on, so their neighbours' counts and shares take in part of that weight.", "These states are calculated without spin–orbit coupling, which would split Te 5p."], "values": {"filled_shells": {"Pd 4d": {"electrons_per_atom": 9.1, "centre_eV": -3.94, "lower_mark_eV": -5.6, "upper_mark_eV": -2.3}, "Rh 4d": {"electrons_per_atom": 8.3, "centre_eV": -3.02, "lower_mark_eV": -5.1, "upper_mark_eV": -1.4}, "Te 5s": {"electrons_per_atom": 1.8, "centre_eV": -11.97, "lower_mark_eV": -13.3, "upper_mark_eV": -7.3}, "Te 5p": {"electrons_per_atom": 4.1, "centre_eV": -3.79, "lower_mark_eV": -6.1, "upper_mark_eV": -1.0}}, "states_at_the_fermi_level_per_eV_per_atom": 0.37, "mean_states_per_eV_per_atom_in_ranges_from_the_fermi_level": {"−1.5 to 0 eV": 0.48, "−0.3 to 0 eV": 0.31, "0 to 0.3 eV": 0.46, "0 to 1.5 eV": 0.56}, "shares_at_the_fermi_level_percent": {"Te 5p": 55, "Rh 4d": 23, "Pd 4d": 12, "Te 5s": 7, "the rest": 3}, "states_at_the_fermi_level_per_eV_per_atom_of_its_element": {"Pd 4d": 0.38, "Rh 4d": 0.38, "Te 5s": 0.039, "Te 5p": 0.3}}, "structure": {"cell": {"a": 20.103, "b": 4.029, "c": 5.422, "beta": 90.8}, "sites": [["Pd", "2a", 0, 0, 0], ["Rh", "4i", 0.3399, 0, 0.5152], ["Te", "4i", 0.1226, 0, 0.2052], ["Te", "4i", 0.2179, 0, 0.7355], ["Te", "4i", 0.4541, 0, 0.2931]], "relaxed_in": "r²SCAN+rVV10", "starting_structure": "a calculated one, made by putting other elements into a structure from the Materials Project or the Crystallography Open Database and relaxing it with the learned potential PET-OMat"}, "ground_state": {"method": "r²SCAN+rVV10", "program": "our DFT code", "energy_above_hull_meV_per_atom": 29, "magnetic_order": "none"}, "notes_on_the_results": {"notes": ["Within 1.5 eV of the Fermi level the density of states, per eV and atom and averaged over about 0.1 eV, is highest (0.72) at −0.95 eV. Within 1.5 eV of the Fermi level it is lowest (0.25) at −0.35 eV."]}, "run_times": {"this_property": ["Our DFT code, r²SCAN+rVV10 single point with density of states (9 atoms, 567 k-points, 3,468-point k-mesh for the density of states): 75 s on 16 vCPUs (AMD EPYC)."]}}